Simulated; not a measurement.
{"formula": "SrMnP", "space_group": "P4/nmm", "property": "magnetic ground state among collinear orders", "method": {"name": "r²SCAN+rVV10", "program": "dft", "known_error": "On metals of V to Ni other than oxides and halides in our tests, it told rightly whether a magnet has a net moment or is an antiferromagnet in 82 of 96, made strong magnets' net moments 14% too large on average, and gave moments to 13 of 22 that have no magnetic order. Its competing phases and elements may have used any of our builds. Put on one zero, their energies agreed within 0.13 meV per atom in nine of ten, but about one magnetic run in fifty ended in another state."}, "notes": ["The moments are spins alone, and a site's is that within a sphere whose radius is about 0.4 of its atom's shortest bond.", "Plain r²SCAN's moments in the antiferromagnetic metals that we tested were about right where the measured ones are large, but 1 to 2 μB too high where those are about 2 μB or less. Plain r²SCAN also gives moments, small or large, to many metals that have no magnetic order.", "r²SCAN's large moments on Mn made several metals' volumes over 5% too large in our tests."], "caution": "Some of these results are doubtful; see the notes after them.", "structure": {"origin_choice": 2, "cell": {"a": 3.955, "c": 9.328}, "sites": [["Sr", "2c", 0.25, 0.25, 0.3102], ["Mn", "2a", 0.75, 0.25, 0], ["P", "2c", 0.25, 0.25, 0.849]], "relaxed_in": "r²SCAN+rVV10", "starting_structure": "a calculated one from the Alexandria database"}, "values": {"magnetic_order": "antiferromagnetic", "kind_of_order_is_decided_in_this_method": true, "net_moment_μB_per_formula_unit": 0.0, "site_moments_μB": {"Mn": [3.53, -3.53]}, "list_of_orders_from_another_structure_or_filling": [{"order": "the ground state's order (spins opposed in all of the Mn–Mn pairs at 2.80 Å and none at 9.33 Å)", "energy_meV_per_magnetic_atom": -375}, {"order": "spins opposed in all of the Mn–Mn pairs at 2.80 Å and all at 9.33 Å", "energy_meV_per_magnetic_atom": -332}, {"order": "spins opposed in half of the Mn–Mn pairs at 2.80 Å and all at 9.33 Å", "energy_meV_per_magnetic_atom": -235}, {"order": "spins opposed in half of the Mn–Mn pairs at 2.80 Å and none at 9.33 Å", "energy_meV_per_magnetic_atom": -207}, {"order": "parallel spins", "energy_meV_per_magnetic_atom": 0}]}, "ground_state": {"method": "r²SCAN+rVV10", "program": "dft", "energy_above_hull_meV_per_atom": 80}, "notes_on_the_results": {"notes": ["By their coarse meshes of k-points, the list's energies can be several meV off.", "The runs in the list of orders had another structure, spin state or filling of the orbitals than the ground state, so their energies don't measure the coupling of its spins.", "Spins are opposed in all of the Mn–Mn pairs at 2.80 Å and in none at 3.96 Å. The spins form alternating (100) layers, 2.0 Å apart.", "This is the lowest state found from 25 collinear starts. The list's distances and energies, per Mn, are from rougher runs with fewer k-points, on one structure close to the final one. With the two compared states relaxed and with the full k-points, this state lies 329 meV per Mn below parallel spins. The list leaves out further states, from +26 up.", "Parallel spins gain 28 meV per Mn when they are relaxed from the opposed order's symmetrised structure and larger moments. That shifts atoms by up to 0.18 Å, and the gain includes any tilts or other moves that come with it. The comparison of the orders is with that state."]}}